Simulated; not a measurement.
{"formula": "CoP3", "space_group": "Im-3", "property": "surface energy and work function", "of": {"face": "(1 1 0)", "terminations": ["half a plane of P, with 2 P at 0.31 Å beneath it as cut", "half a plane of P, with 2 P at 0.79 Å beneath it as cut"]}, "method": {"name": "r²SCAN on a slab", "program": "dft", "known_error": "In our r²SCAN tests, work functions were 0.2 eV too low on average and up to 0.7 (37 faces of 16 crystals), and five elements' mean surface energies within 21% of measurement; compounds' are untested."}, "notes": ["The slab has no spin, so any moment that Co would take up at the face is left out.", "The surface stress is rough: in our test on one face of a metal, it went from 0.8 to 1.9 N/m with the mesh and the thickness.", "The cut leaves half of one plane on each side, and a face that ends in a whole plane can have very different values.", "The slab's two sides differ, so its energy and stress are their means, and any pair of numbers is in the order of the terminations.", "The slab is bare and stoichiometric. A learned potential (PET-OMat) chose its cut and starting positions, from which r²SCAN relaxed it, with its middle held. A reconstruction may have been missed, and no other thickness was tried."], "caution": "The crystal's structure or ground state is in some doubt; see the notes after the results.", "values": {"mean_surface_energy_J_per_m2": 1.7, "work_function_eV": [5.08, 5.08], "mean_tensile_surface_stress_averaged_over_directions_N_per_m": 0.1, "outer_atoms_move_out_from_slab_middle_A": [{"P": -0.34}, {"P": -0.08}]}, "structure": {"cell": {"a": 7.69}, "sites": [["Co", "8c", 0.25, 0.25, 0.25], ["P", "24g", 0, 0.1455, 0.3478]], "relaxed_in": "r²SCAN", "starting_structure": "a measured one from the Crystallography Open Database", "slab": {"atoms": 64, "thickness_A": 10.9, "surface_cell": {"a": 6.66, "b": 12.75, "gamma": 100.0}}}, "ground_state": {"method": "r²SCAN", "program": "dft", "energy_above_hull_meV_per_atom": 0, "magnetic_order": "none"}, "notes_on_the_results": {"notes": ["The cut breaks 12.0 Co–P (2.22 Å) and 2.4 P–P (2.24 to 2.34 Å) bonds per nm², for the two new faces together.", "Another cut of this face gives 1.69 J/m², as the mean of its two sides.", "The remaining notes are on the crystal's structure and ground state.", "The ground state's bands, in r²SCAN, touch or overlap only slightly, and that functional can close a real gap."]}, "run_times": {"this_property": ["The learned potential PET-OMat, first guess at the structure, which DFT may not use (16 atoms): 10 s on 4 vCPUs (AMD EPYC).", "The learned potential PET-OMat, screening and relaxations of candidate slabs, 4 runs: from 39 s (at most 112 atoms, 1 face) to 2.4 min (at most 112 atoms, 7 faces) on 16 vCPUs, summing to 6.6 min.", "r²SCAN relaxation in a fixed cell, 5 runs (cell with vacuum): from 34 s (48 atoms, 25 k-points, 5 steps) to 3.0 min (64 atoms, 24 k-points, 9 steps) on 16 vCPUs (AMD EPYC), summing to 8.4 min.", "r²SCAN single point, 9 runs: from 29 s (16 atoms, 972 k-points) to 2.2 min (64 atoms, 45 k-points, cell with vacuum) on 16 vCPUs (AMD EPYC), summing to 12 min.", "Together these used 7.2 vCPU-hours.", "These runs were for 5 cuts of its faces together."]}}